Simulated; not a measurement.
{"step": "cyclo[C(C(C)(CH3))CHCHC(CO)CHCH]* → cyclo[C(C(C)(CH3))CHCHC(C)CHCH]* + O*", "face": "Ru(10-11)", "about": "Part of a network of reactions for the thermal atomic layer deposition of Ru on itself. The slab was cut from the crystal at rev-vdW-DF2's lattice (a = 2.711, c = 4.276 Å), and is 6.5 Å thick, with its lowest 50% of atoms held. In rev-vdW-DF2 its surface energy is 10% above that of the lowest face that was tried, (0001). In rev-vdW-DF2's tests of this slab with Cl, CO and an adatom, a finer k-mesh than the energies' moved an energy of adsorption by up to 0.02 eV (1.0%), a wider cell (where the site was the same) by 0.008 eV (0.4%), and more held layers by 0.09 eV (4.8%), where the percentages are of those energies' mean size.", "method": "Plane-wave PAW DFT in our DFT code. rev-vdW-DF2 made the structures and vibrations, from starts that learned potentials proposed, and r²SCAN+rVV10, optB88-vdW and RPBE are single points on those structures. optB88-vdW is close kin to rev-vdW-DF2, so their agreement shows little, and RPBE has no dispersion, so it binds large fragments too weakly. A star marks what is adsorbed. Each fragment is alone in its cell on a clean face, where a film that grows is crowded and rough. Energies are electronic, with no zero-point energy unless they say so. The slab is Ru96, with its lowest 48 atoms held, in a cell of 1.59 nm² by 22.5 Å, with a dipole correction. Its k-mesh is 2×2 shifted for structures and 2×2 shifted for energies, which are extrapolated from a Gaussian smearing of 0.2 eV. Each energy had a search for lower electronic states. rev-vdW-DF2's also tested for a magnet, and the other methods have spin only where it found one. Wavenumbers are with the slab held still, so by the reduced mass the stretch of a bond to one of its atoms is too low, by up to about half where that atom is much the lighter. Reactants and products are each at their lowest found, and apart, from runs that aren't among those timed here. Atoms count as bonded within 1.22 times the sum of their covalent radii plus 0.1 Å, and hollows of different stacking aren't told apart.", "search": "The learned potential PET-MAD began 18 scans and 40 guesses with the bonds half made, and refined the lowest, which it also tried at 24 other places. Another learned potential climbed from 32 copies of the lowest tops. DFT tried 3 of the lowest paths, and a lower one may exist. Moves between sites and conformers are taken to be faster than the step. One calculator jumped between all these structures, which is the likely cause of any warning on its trajectory's energy.", "known_errors": ["Against 15 barriers of small molecules on Ru, Rh, Ir and NiAl, derived from measurements (three are those of functionals that match molecular beams, one of them RPBE), the mean absolute error was 0.41 eV (46% of the mean size) in rev-vdW-DF2, 0.50 (55%) in r²SCAN+rVV10, 0.35 (39%) in optB88-vdW and 0.16 (18%) in RPBE. On average rev-vdW-DF2 put the 7 from the gas 0.56 eV (77%) too low, the 5 splittings on the surface 0.29 eV (31%) too low and the 3 recombinations 0.28 eV (22%) too high. In rev-vdW-DF2, 29 differences between them of over 0.2 eV (0.87 on average) were 58% off, and 86% had the right sign. So rev-vdW-DF2 missed our pass mark (0.2 eV and 25%, with differences under 50% off and 85% right in sign). RPBE met it. Trends between faces are barely tested. No measured case had a halogen, a precursor or a large ligand, or was on Mo or a silicide.", "A random 162 steps were searched again on PET-MAD alone, about three times as hard and from another seed. In rev-vdW-DF2 its top was over 0.1 eV lower (about 14% of a typical barrier) in 24, and that much higher in 11. Only 10 of the lower ones were converged saddles that lead to the products, and those were at most 0.5 eV lower.", "As a test of the program alone, VASP made r²SCAN+rVV10 single points on the same structures for 1099 steps of smaller fragments without spin. Its barriers differed from our DFT code's by a mean 0.004 eV (0.6% of their mean size), and by at most 0.03."], "outcome": "The top is a saddle that was converged on DFT's forces, with a negative curvature along its mode. DFT relaxations from its two sides gave the structures before and after it. Those could stop at 0.05 eV/Å, so either may be a shelf and no true minimum.", "top_above_the_reactants_eV": {"rev-vdW-DF2": 1.04, "r²SCAN+rVV10": 1.14, "optB88-vdW": 1.01, "RPBE": 1.02, "range": "0.13 eV, 12% of their mean size (0.13 eV without RPBE)"}, "reaction_energy_eV": {"rev-vdW-DF2": -0.46, "r²SCAN+rVV10": -0.46, "optB88-vdW": -0.36, "RPBE": -0.48, "range": "0.12 eV, 27% of their mean size (0.10 eV without RPBE)", "signs": "agree"}, "rates": {"about": "By transition-state theory, at kT/h over the highest in free energy of the top and the two sides, with no tunnelling, diffusion or count of equivalent paths. Where two fragments meet, a constant is per site, and is to be multiplied by both coverages. The adsorbate's atoms vibrate harmonically on a rigid slab, with imaginary modes and those under 50 cm⁻¹ raised to that, which understates the entropy of what is loosely bound.", "°C": [200, 300, 400], "forward": {"rev-vdW-DF2_zero_point_change_to_the_top_eV": -0.06, "rev-vdW-DF2_prefactor_over_the_top_at_300_°C_per_s": "1.0e+13", "log10_rate_constant_per_s": {"rev-vdW-DF2": [2.5, 4.4, 5.7], "r²SCAN+rVV10": [1.5, 3.5, 5.0], "optB88-vdW": [2.9, 4.7, 6.0], "RPBE": [2.8, 4.6, 5.9], "range": [1.4, 1.2, 1.0], "range_without_RPBE": [1.4, 1.2, 1.0]}}, "backward": {"rev-vdW-DF2_zero_point_change_to_the_top_eV": 0.02, "rev-vdW-DF2_prefactor_over_the_top_at_300_°C_per_s": "3.7e+12", "log10_rate_constant_per_s": {"rev-vdW-DF2": [-3.6, -0.8, 1.2], "r²SCAN+rVV10": [-4.6, -1.6, 0.5], "optB88-vdW": [-2.1, 0.4, 2.2], "RPBE": [-3.6, -0.8, 1.2], "range": [2.5, 2.0, 1.7], "range_without_RPBE": [2.5, 2.0, 1.7]}}}, "in_rev-vdW-DF2": {"apart": {"cyclo[C(C(C)(CH3))CHCHC(CO)CHCH]*": "C to 3 Ru; C to 1 Ru (×6); C to 2 Ru; O to 2 Ru", "cyclo[C(C(C)(CH3))CHCHC(C)CHCH]*": "C to 4 Ru (×2); C to 1 Ru (×6); C to 2 Ru", "O*": "O to 3 Ru"}, "along_the_path": {"before": {"eV_against_the_top_on_the_structures_mesh": -1.03, "parting_C13–O14_Å": 1.37, "bonded": "C to 3 Ru; C to 1 Ru (×6); C to 2 Ru; O to 2 Ru"}, "top": {"eV_against_the_top_on_the_structures_mesh": 0.0, "parting_C13–O14_Å": 2.1, "bonded": "C to 3 Ru; C to 1 Ru (×7); C to 2 Ru; O to 2 Ru"}, "after": {"eV_against_the_top_on_the_structures_mesh": -0.63, "parting_C13–O14_Å": 4.07, "bonded": "C to 3 Ru; C to 1 Ru (×7); C to 2 Ru; O to 4 Ru"}}, "at_the_top": {"bonds_to_the_slab_Å": {"C1–Ru(s)": [2.01, 2.05, 2.1], "C2–Ru(s)": [2.3], "C7–Ru(s)": [2.29], "C8–Ru(s)": [2.18], "C10–Ru(s)": [2.23], "C12–Ru(s)": [2.17], "C13–Ru(s)": [1.95, 2.05], "O14–Ru(s)": [1.97, 1.97], "C15–Ru(s)": [2.39], "C17–Ru(s)": [2.16]}, "own_bonds_Å": {"C1–C2": 1.42, "C2–C3": 1.51, "C2–C7": 1.49, "C7–C8": 1.47, "C8–C10": 1.43, "C10–C12": 1.48, "C12–C13": 1.45, "C12–C15": 1.47, "C7–C17": 1.44, "C15–C17": 1.43}, "bader_charge_e": -1.8, "bader_charges_e": {"C1": -0.49, "C2": -0.06, "C3": 0.03, "C7": -0.07, "C8": -0.1, "C10": -0.1, "C12": -0.06, "C13": -0.28, "O14": -0.79, "C15": -0.11, "C17": -0.1}, "work_function_eV": {"clean": 5.2, "with_it": 4.66}, "d_band_centre_of_the_bonded_atoms_when_clean_eV": -1.37, "largest_move_of_a_slab_atom_Å": 0.21, "wavenumbers_cm-1": "339i 124 133 169 209 226 245 284 307 337 362 382 412 437 473 492 500 534 557 559 567 588 630 700 763 773 787 825 846 935 939 994 1013 1022 1096 1169 1194 1208 1237 1293 1322 1340 1348 1361 1411 1419 1423 2912 2977 2987 2999 3059 3069 3106", "structure_Å": "C1 0.00 0.00 1.17; C2 -0.05 1.18 1.96; C3 1.02 1.52 2.97; H4 1.95 0.98 2.74; H5 1.26 2.60 2.97; H6 0.69 1.24 3.98; C7 -1.36 1.90 2.05; C8 -2.60 1.13 2.16; H9 -2.53 0.14 2.61; C10 -3.87 1.78 2.09; H11 -4.75 1.29 2.51; C12 -3.95 3.24 1.83; C13 -5.14 3.93 1.37; O14 -6.55 2.37 1.35; C15 -2.69 3.97 2.00; H16 -2.76 5.06 2.17; C17 -1.45 3.32 2.29; H18 -0.60 3.90 2.67; Ru(s) 0.52 1.45 -0.25; Ru(s) -1.24 -0.71 -0.24; Ru(s) 1.37 -1.08 0.09; Ru(s) -1.45 3.15 0.13; Ru(s) -3.31 0.93 0.11; Ru(s) -4.09 3.45 -0.32; Ru(s) -6.05 5.18 0.19; Ru(s) -5.90 1.39 -0.23; Ru(s) -7.90 3.09 0.13"}}, "notes": ["Whatever has over nine atoms other than H is in a wider cell than the rest. Each energy is taken against its own cell's clean slab."], "run_times": ["a search for a fragment's poses with the learned potential PET-MAD (114 atoms): 1,123 s on 16 vCPUs (AMD EPYC).", "a search for a step's saddles with the learned potential PET-MAD (114 atoms): 1,645 s on 16 vCPUs (Intel Xeon).", "rev-vdW-DF2 search for a saddle and its ends in our DFT code, with the learned potential PET-MAD choosing the steps (114 atoms): 1,534 s on 16 vCPUs (AMD EPYC).", "rev-vdW-DF2 relaxation of a slab in our DFT code (96 atoms): 107 s on 16 vCPUs (Intel Xeon).", "rev-vdW-DF2 single point on a slab in our DFT code, with a search for lower electronic states, 3 runs (96 to 114 atoms): 80 to 923 s each on 16 vCPUs (Intel Xeon).", "r²SCAN+rVV10 single point on a slab in our DFT code, with a search for lower electronic states, 2 runs (96 to 114 atoms): 290 to 357 s each on 16 vCPUs (Intel Xeon).", "optB88-vdW single point on a slab in our DFT code, with a search for lower electronic states, 2 runs (96 to 114 atoms): 49 to 120 s each on 16 vCPUs (AMD EPYC, Intel Xeon).", "RPBE single point on a slab in our DFT code, with a search for lower electronic states, 2 runs (96 to 114 atoms): 49 to 50 s each on 16 vCPUs (AMD EPYC).", "searches for saddles and their ends with a learned potential, and not DFT (114 atoms): 34 s on one shared H100.", "rev-vdW-DF2 force constants of an adsorbate by finite differences in our DFT code, 3 runs (114 atoms): 1,044 to 2,138 s each on 16 vCPUs (AMD EPYC, Intel Xeon)."]}